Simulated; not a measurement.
{"formula": "PbB2S4", "space_group": "Cccm", "property": "effective masses", "method": {"name": "r²SCAN without spin–orbit coupling or phonons, as the bare bands' conductivity masses, averaged over each edge's carriers at 300 K", "program": "The DFT code and BoltzTraP2 26.3.1", "known_error": "Without spin–orbit coupling, masses in compounds of Tl, Pb, Bi, Po or At can be far off, and in our tests on two lead chalcogenides were about four times the measured ones or more."}, "notes": ["A carrier's mass is the harmonic mean over directions.", "The distance to the next band is the least at one k-point, among the states within 0.1 eV of the edge.", "Spin–orbit coupling on its heavy atoms can change the masses markedly.", "Coordinates of k are in the reciprocal axes of the conventional cell.", "The remaining notes are on the crystal's structure and ground state.", "The gap in r²SCAN is typically 20 to 30% too narrow, by our tests.", "With spin–orbit coupling a gap in r²SCAN is usually too narrow, so it needn't be nearer the real one than the gap without."], "structure": {"cell": {"a": 5.177, "b": 10.234, "c": 10.254}, "sites": [["Pb", "4a", 0, 0, 0.25], ["B", "8l", 0.0003, 0.2538, 0], ["S", "8k", 0.25, 0.25, 0.1401], ["S", "8l", 0.2447, 0.89, 0]], "relaxed_in": "r²SCAN", "starting_structure": "a calculated one from the Alexandria database"}, "values": {"electron_mass_mₑ": 1.0, "electron_masses_by_direction_mₑ": {"along c": 0.63, "along a": 1.2, "along b": 2.1}, "electron_density_of_states_mass_mₑ": 1.7, "effective_density_of_conduction_states_at_300_K_per_cm3": 5.7e+19, "conduction_bottom_at": "near k = (0.27, 1, 0)", "distance_to_the_next_conduction_band_eV": 0.26, "hole_mass_mₑ": 0.63, "hole_masses_by_direction_mₑ": {"along a": 0.42, "along c": 0.49, "along b": 2.7}, "hole_density_of_states_mass_mₑ": 1.3, "effective_density_of_valence_states_at_300_K_per_cm3": 3.8e+19, "valence_top_at": "near k = (0.39, 0, 0)", "distance_to_the_next_valence_band_eV": 0.55}, "ground_state": {"method": "r²SCAN", "program": "dft", "energy_above_hull_meV_per_atom": 17, "magnetic_order": "none"}, "notes_on_the_results": {"notes": ["The remaining notes are on the crystal's structure and ground state.", "The crystal lies 17 meV per atom above another structure of this formula, one built by analogy with a form of SrB₂S₄, in space group P2_1/c."]}, "run_times": {"this_property": ["r²SCAN single point with band energies, 2 runs (14 atoms, 48 k-points): 10 s (bands at 1 k-point) and 12 s (bands at 40 k-points) on 4 vCPUs (Intel Xeon).", "r²SCAN single point with band energies, 5 runs (14 atoms, 48 k-points): from 7 s (bands at 146 k-points) to 15 s (bands at 320 k-points) on 16 vCPUs (Intel Xeon), summing to 57 s.", "BoltzTraP2, band interpolation and Boltzmann transport (14 atoms, 5 bands, 638 irreducible k-points): 21 s on 4 vCPUs (AMD EPYC).", "Together these used 18 vCPU-minutes."]}}